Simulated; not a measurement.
{"formula": "MgB2", "space_group": "P6/mmm", "property": "the elastic constants, and the bulk, shear and Young's moduli", "method": {"name": "small strains, starting from the crystal as relaxed in LDA", "program": "our DFT code", "run_in": "LDA", "as_run": ["Our DFT code strained the relaxed crystal, in LDA."], "by_quantity": ["bulk modulus: LDA, Hill's mean"], "in_general": "The cell is strained slightly along each independent direction, its atoms are relaxed, and the elastic constants are read from the stresses, in the ground state's own method and magnetic order. The moduli are Hill's means for a dense polycrystal at 0 K. They say how a perfect crystal gives at first, and nothing of when it yields or breaks. Our DFT code, VASP or ABINIT gives the forces and stresses, and our own scripts fit the constants to them. Outside our DFT code they also relax the atoms, and they correct VASP's stress for its cutoff."}, "notes": ["Our DFT code strained the relaxed crystal, in LDA."], "structure": {"cell": {"a": 3.035, "c": 3.455}, "sites": [["Mg", "1a", 0, 0, 0], ["B", "2d", "1/3", "2/3", 0.5]], "relaxed_in": "LDA", "starting_structure": "a measured one from the Crystallography Open Database"}, "values": {"bulk_modulus_in_GPa": 160, "shear_modulus_in_GPa": 128, "Young's_modulus_in_GPa": 303}, "notes_on_the_results": {"notes": ["Elastic constants in GPa (atoms relaxed under strains of about 2%, x along a and y in the plane of a and b): C₁₁ = 452, C₁₂ = 66.3, C₁₃ = 41.9, C₃₃ = 279, C₄₄ = 79.0.", "A polycrystal, by Hill's mean: bulk modulus 160 GPa, shear modulus 128 GPa, Young's modulus 303 GPa, Poisson's ratio 0.18."]}, "run_times": {"this_calculation": ["Our DFT code, LDA relaxation in a fixed cell for the elastic constants, 2 runs (3 atoms, 12,096 k-points, 1 step): 3 s each on 4 vCPUs (Intel Xeon).", "Our DFT code, LDA relaxation in a fixed cell for the elastic constants, 2 runs (3 atoms, 12,096 k-points, 4 steps): 17 s each on 16 vCPUs (Intel Xeon).", "Together these used 9.5 vCPU-minutes."]}}